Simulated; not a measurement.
{"formula": "InAlSb2", "space_group": "P-4m2", "property": "point defect", "of": {"defect": "Sb vacancy"}, "method": {"name": "r²SCAN+rVV10 supercell at one k-point, searched from several starting structures in PBEsol, corrected for its size, and set against HSE06's band edges", "program": "VASP 6.6.1, with our DFT code for the band edges and the permittivity, and pydefect 0.10.1 for the correction", "known_error": "Seven anion vacancies' levels were 0.6 eV from measured ones on average; formation energies were 0.5 eV off for Schottky and Frenkel pairs, nearly all in halides, and a like calculation of neutral oxygen vacancies was 0.8 eV off."}, "notes": ["Charges from +3 to −3 were calculated, in a supercell of 48 atoms whose images lie 11.8 Å apart. There, at one mean-value k-point, away from Γ, VASP relaxed 19 defect structures with PBEsol, and then, with r²SCAN+rVV10, the best at each charge that the defect held. A relaxation stops, often at its first step in the second functional, once it is predicted to gain under 4 meV more in the first or 8 meV in the second, and that gain is counted. One that runs out of steps may have up to 50 meV left. The size correction (after Kumagai and Oba) uses a static permittivity of 13.5 to 13.8 by axis.", "The remaining notes are on the crystal's structure and ground state.", "Without spin–orbit coupling, a narrow gap in r²SCAN+rVV10 of a compound of Sb, Te, Hg or Tl can be too wide as well as too narrow.", "With spin–orbit coupling a gap in r²SCAN+rVV10 is usually too narrow, so it needn't be nearer the real one than the gap without."], "caution": "Some of these results are doubtful; see the notes after them.", "values": {"host_band_gap_eV": 1.26, "stable_charges": [1, -1, -3], "further_charges_may_be_stable": true, "transition_levels": [{"charges": "+1/-1", "above_valence_band_eV": 0.58, "below_conduction_band_eV": 0.68}, {"charges": "-1/-3", "above_valence_band_eV": 1.08, "below_conduction_band_eV": 0.18}], "formation_energy_with_fermi_level_at_valence_band_top_eV": {"+3": 2.79, "+2": 2.65, "+1": 2.07, "0": 2.66, "-1": 3.23, "-2": 4.32, "-3": 5.38}, "formation_energy_with_fermi_level_in_mid_gap_eV": 2.6, "growth_for_these_energies": {"favours_the_defect": "most", "chemical_potentials_from_elements_at_0_K_eV": {"Sb": -0.4}, "in_equilibrium_with": ["the phases into which the crystal would decompose, in its place", "elemental In", "solid InSb from the Materials Project"]}, "opposite_growth": {"chemical_potentials_from_elements_at_0_K_eV": {"Sb": 0.0}, "in_equilibrium_with": ["the phases into which the crystal would decompose, in its place", "elemental Sb"], "adds_to_formation_energy_eV": 0.4}, "capture_of_a_carrier": {"charge_before": 1, "captures": "electron", "zero_phonon_line_eV": 0.67, "relaxation_energy_eV": 0.27, "mean_phonon_energy_meV": 9, "huang_rhys_factor": 31.2, "classical_barrier_to_nonradiative_capture_eV": 0.14, "emission_peak_if_radiative_eV": 0.39, "emission_width_at_300_K_eV": 0.28}}, "structure": {"cell": {"a": 4.476, "c": 6.34}, "sites": [["In", "1a", 0, 0, 0], ["Al", "1c", 0.5, 0.5, 0.5], ["Sb", "2g", 0, 0.5, 0.2669]], "relaxed_in": "r²SCAN+rVV10", "starting_structure": "a calculated one from the Materials Project"}, "ground_state": {"method": "r²SCAN+rVV10", "program": "our DFT code", "energy_above_hull_meV_per_atom": 8, "magnetic_order": "none"}, "notes_on_the_results": {"notes": ["Aligned by the mean electrostatic potential, HSE06's valence-band top lies 0.16 eV below r²SCAN+rVV10's, and its conduction-band bottom 0.10 eV above r²SCAN+rVV10's, whose gap is 0.99 eV with the supercell's settings. These values leave out spin–orbit coupling, which narrows the ground state's gap by 0.22 eV. Unless it is said below, a deep level stays put while those edges move, so its depth changes by that edge's shift.", "The level (+1/−1) takes more than one electron at once, but there the charge 0 lies 0.01 eV higher, so near that a negative U isn't shown. The level (−1/−3) takes more than one electron at once, but there the charge −2 lies 0.02 eV higher, so near that a negative U isn't shown.", "At a charge of +1, its 2 nearest Al (at first 2.68 Å away) move about 0.55 Å outwards, and its 2 nearest In (at first 2.81 Å away) move about 0.6 Å inwards. At a charge of −1, its 2 nearest Al (at first 2.68 Å away) move about 0.55 Å inwards, and its 2 nearest In (at first 2.81 Å away) move about 0.5 Å inwards. At a charge of −3, its 2 nearest Al (at first 2.68 Å away) move about 0.7 Å inwards, and its 2 nearest In (at first 2.81 Å away) move about 0.8 Å inwards.", "At a charge of +3 it or the atoms near it can rearrange, but the best such structure that was found misses being stable by 0.72 eV where it comes nearest: its 2 nearest Al (at first 2.68 Å away) move about 0.6 Å outwards, and its 2 nearest In (at first 2.81 Å away) move about 0.5 Å outwards.", "These energies put the crystal 6 meV per atom above its competing phases of other formulas, which is within the functional's error, so it is taken as level with them, which narrows the chemical potentials' range or fixes them.", "At a charge of +1 the defect can capture an electron from the conduction-band bottom, which frees 0.67 eV. The atoms then move, by 5.1 amu^½ Å in mass-weighted distance, and give 0.27 eV to phonons, so the emission peaks at 0.39 eV. By the forces that set off that motion, the phonons' mean energy is 9 meV, and so the Huang–Rhys factor is 31. That makes the band 0.12 eV wide at half its height in the cold, and 0.28 eV at 300 K. The two states' parabolas cross 0.14 eV up, which is the classical barrier to capture without light. Any error in HSE06's gap passes into these energies. This capture is at the level (+1/0), 0.59 eV above the valence-band top and 0.67 eV below the conduction-band bottom. That isn't among the levels above, since the state at a charge of 0 misses being stable by 0.01 eV where it comes nearest. In that state, with one unpaired electron and 34% of the atoms' spin on one Al, its 2 nearest Al (at first 2.68 Å away) move by up to 0.6 Å outwards and 0.1 Å inwards, and its 2 nearest In (at first 2.81 Å away) move about 0.6 Å inwards. Stiff modes rule the phonons' mean energy, so the Huang–Rhys factor is a lower bound. In our tests in GaN, this method's emission peaks were 0.15 to 0.9 eV too low.", "That near the conduction-band bottom, and at so high a charge, (−1/−3) may not lie in the gap at all, given the error of the correction for the cell's size.", "The size correction reaches 1.6 eV, so the energy at a charge of −3 is less sure.", "The remaining notes are on the crystal's structure and ground state.", "The crystal lies 8 meV per atom above another structure of this formula, one from Alexandria in space group I-42d."]}, "run_times": {"this_property": ["Our DFT code, r²SCAN single point, 2 runs (4 atoms): 3 s (294 k-points) and 6 s (72 k-points) on 4 vCPUs.", "Our DFT code, r²SCAN single point with band energies, 3 runs (4 atoms): from 4 s (245 k-points, bands at 4 k-points) to 13 s (72 k-points, bands at 66 k-points) on 4 vCPUs (Intel Xeon), summing to 27 s.", "Our DFT code, HSE06 single point with band energies (4 atoms, 108 k-points, bands at 2 k-points): 17 s on 16 vCPUs (AMD EPYC).", "Our DFT code, r²SCAN DFPT Γ-point phonons, permittivity and Born charges with their ground state (4 atoms, 245 k-points, further k-points of its own for the field's response): 78 s on 4 vCPUs (Intel Xeon Platinum 8488C).", "pydefect, finite-size charge corrections, 23 runs: 2 to 3 s each on 4 vCPUs, summing to 50 s.", "Its runs, timed or not, include those on the perfect crystal, and any on an element, but not those behind its hull of competing phases."]}}